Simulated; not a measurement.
{"formula": "Bi2(SeO3)2(SeO4)", "space_group": "C2/c", "property": "lattice thermal conductivity", "of": {"temperature_K": 300}, "method": {"name": "the phonons' Boltzmann equation by relaxation times, with three-phonon and isotope scattering, and wave-like tunnelling between branches, on forces from r²SCAN", "program": "The DFT code and phono3py 4.13, with our own scripts for the force constants", "known_error": "In our tests near 300 K, some in PBEsol, crystals that were too anharmonic for this method or had imaginary modes came out at 0.3 to 4 times the measured value."}, "notes": ["Wavevectors q are in the reciprocal axes of the conventional cell.", "The vibrations are calculated without spin–orbit coupling, which can shift them with such heavy atoms.", "The remaining notes are on the crystal's structure and ground state.", "With spin–orbit coupling a gap in r²SCAN is usually too narrow, so it needn't be nearer the real one than the gap without."], "caution": "Some of these results are doubtful; see the notes after them.", "values": {"conductivity_W_per_m_K": null}, "structure": {"cell": {"a": 15.994, "b": 7.568, "c": 8.089, "beta": 112.99}, "sites": [["Bi", "8f", 0.18, 0.1536, 0.1505], ["Se", "4e", 0, 0.8911, 0.25], ["Se", "8f", 0.1261, 0.4271, 0.4675], ["O", "8f", 0.0196, 0.2282, 0.9318], ["O", "8f", 0.0927, 0.0121, 0.305], ["O", "8f", 0.1294, 0.3747, 0.2654], ["O", "8f", 0.1914, 0.2711, 0.6112], ["O", "8f", 0.2053, 0.3995, 0.0185]], "relaxed_in": "r²SCAN", "starting_structure": "a measured one from the Crystallography Open Database"}, "ground_state": {"method": "r²SCAN", "program": "dft", "energy_above_hull_meV_per_atom": 0, "magnetic_order": "none"}, "notes_on_the_results": {"notes": ["The conductivity isn't settled, since the fitted force constants give imaginary phonons, among them one of 9i cm⁻¹ at q = (0, 3/7, 0) (in the Brillouin zone of C2/c), with 44% of its kinetic energy on Bi, 38% on O and 19% on Se, which may be the fit's error or a real instability.", "With the imaginary modes simply left out, phono3py gives 0.86 W/(m K) at 300 K, as a mean over directions, with principal values from 0.66 to 1.2. That is by relaxation times and tunnelling, and without four-phonon scattering. It may be far off, and counts as no value. In our test in DFT, five real crystals with modes of up to 110i cm⁻¹ came out at 0.3 to 1.9 times their measured conductivities.", "A separate calculation of its harmonic spectrum, by frozen waves, found no imaginary mode at its own wavevectors.", "The remaining notes are on the crystal's structure and ground state.", "The ground state's band edges weren't searched for again with spin–orbit coupling, so its gap with that may be too wide.", "Without spin–orbit coupling, a wide gap in r²SCAN of an oxide of Bi is typically within about 10% of the measured edge of absorption."]}, "run_times": {"this_property": ["Drawing of randomly displaced supercells: 4 s on 4 vCPUs (AMD EPYC).", "r²SCAN single point, 74 runs: from 9 s (90 atoms, 4 k-points) to 44 s (150 atoms, 4 k-points) on 16 vCPUs, summing to 26 min.", "r²SCAN DFPT permittivity and Born charges with their ground state (30 atoms, 3×3×3 k-mesh, 3×3×3 k-mesh for the density and further k-points of its own for the field's response): 26 s on 16 vCPUs (AMD EPYC).", "phono3py, harmonic phonons, after a fit of force constants to given forces (30 atoms, 210 q-points): 5.2 min on 16 vCPUs (AMD EPYC).", "phono3py, phonon Boltzmann transport by relaxation times with three-phonon scattering, after a fit of force constants to given forces (30 atoms, 210 q-points): 9.4 min on 16 vCPUs (AMD EPYC).", "Together these used 11 vCPU-hours."]}}